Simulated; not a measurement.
{"formula": "Ag6VF12", "space_group": "R-3", "property": "shifts of the vibrations at Γ with pressure", "method": {"name": "harmonic modes at Γ, from force constants by displacements in r²SCAN, in cells with 1% less and more volume, with the shape and atoms relaxed, in the same magnetic order", "program": "The DFT code, with our own scripts for the modes and their slopes", "known_error": "We haven't tested a magnet's slopes against measurement, but in 14 insulators without moments, half of 62 measured slopes, all under 10 cm⁻¹ per GPa, were met within 0.4."}, "notes": ["A Grüneisen parameter is −d ln ν/d ln V, and a slope is that times the frequency over the bulk modulus, both at zero pressure and 0 K.", "Under 50 cm⁻¹ neither a Grüneisen parameter nor a slope counts as a value, since a small error in the forces can change them much.", "In our tests, two codes' Grüneisen parameters differed by up to 0.15 for lines above 170 cm⁻¹, and mostly by up to 0.4 for those from 90 to 150, and none under 90 was compared. For a line near 90 cm⁻¹ that pressure softens fast, they were −5.9 and −4.4.", "Polar modes are taken at their transverse frequencies.", "The magnetic order lowers the symmetry, and so splits some lines. Their means are given.", "Wavevectors q are in the reciprocal axes of the conventional cell.", "The remaining notes are on the crystal's structure and ground state.", "r²SCAN can choose the wrong magnetic order, or give one to a crystal that really has none."], "caution": "Some of these results are doubtful; see the notes after them.", "values": {"highest_mode_slope_cm-1_per_GPa": -3.0, "highest_mode_gruneisen_parameter": -0.24, "least_gruneisen_parameter_of_modes_from_50_cm-1": -3.33, "modes": [{"frequency_cm-1": 40, "symmetry": "Eg", "allowed_in": "Raman", "gruneisen_parameter": null, "slope_cm-1_per_GPa": null, "kinetic_energy_and_motion": "Ag 62%, F 38%"}, {"frequency_cm-1": 51, "symmetry": "Ag", "allowed_in": "Raman", "gruneisen_parameter": -0.4, "slope_cm-1_per_GPa": -0.5, "kinetic_energy_and_motion": "Ag 69%, F 31%"}, {"frequency_cm-1": 51, "symmetry": "Au", "allowed_in": "infrared", "gruneisen_parameter": -0.4, "slope_cm-1_per_GPa": -0.4, "kinetic_energy_and_motion": "Ag 88%"}, {"frequency_cm-1": 54, "symmetry": "Eg", "allowed_in": "Raman", "gruneisen_parameter": -1.5, "slope_cm-1_per_GPa": -1.8, "kinetic_energy_and_motion": "Ag 77%, F 23%"}, {"frequency_cm-1": 58, "symmetry": "Ag", "allowed_in": "Raman", "gruneisen_parameter": 1.1, "slope_cm-1_per_GPa": 1.4, "kinetic_energy_and_motion": "F 75%, Ag 25%; turns VF₆ groups"}, {"frequency_cm-1": 65, "symmetry": "Eu", "allowed_in": "infrared", "gruneisen_parameter": 0.6, "slope_cm-1_per_GPa": 0.8, "kinetic_energy_and_motion": "Ag 73%, F 21%"}, {"frequency_cm-1": 70, "symmetry": "Eu", "allowed_in": "infrared", "gruneisen_parameter": 2.5, "slope_cm-1_per_GPa": 3.7, "kinetic_energy_and_motion": "F 52%, Ag 34%; shifts VF₆ groups"}, {"frequency_cm-1": 74, "symmetry": "Ag", "allowed_in": "Raman", "gruneisen_parameter": 1.5, "slope_cm-1_per_GPa": 2.4, "kinetic_energy_and_motion": "Ag 88%"}, {"frequency_cm-1": 75, "symmetry": "Eg", "allowed_in": "Raman", "gruneisen_parameter": 2.4, "slope_cm-1_per_GPa": 3.9, "kinetic_energy_and_motion": "F 73%, Ag 27%; turns VF₆ groups"}, {"frequency_cm-1": 93, "symmetry": "Ag", "allowed_in": "Raman", "gruneisen_parameter": 2.6, "slope_cm-1_per_GPa": 5.2, "kinetic_energy_and_motion": "Ag 98%"}, {"frequency_cm-1": 101, "symmetry": "Au", "allowed_in": "infrared", "gruneisen_parameter": 3.9, "slope_cm-1_per_GPa": 8.5, "kinetic_energy_and_motion": "F 56%, V 24%, Ag 20%; shifts VF₆ groups"}, {"frequency_cm-1": 108, "symmetry": "Eu", "allowed_in": "infrared", "gruneisen_parameter": 1.6, "slope_cm-1_per_GPa": 3.8, "kinetic_energy_and_motion": "Ag 90%"}, {"frequency_cm-1": 111, "symmetry": "Au", "allowed_in": "infrared", "gruneisen_parameter": 1.6, "slope_cm-1_per_GPa": 3.7, "kinetic_energy_and_motion": "Ag 70%, F 27%"}, {"frequency_cm-1": 122, "symmetry": "Eg", "allowed_in": "Raman", "gruneisen_parameter": -2.3, "slope_cm-1_per_GPa": -6.1, "kinetic_energy_and_motion": "Ag 65%, F 35%"}, {"frequency_cm-1": 140, "symmetry": "Eu", "allowed_in": "infrared", "gruneisen_parameter": 1.5, "slope_cm-1_per_GPa": 4.5, "kinetic_energy_and_motion": "F 92%; stretches Ag–F"}, {"frequency_cm-1": 149, "symmetry": "Ag", "allowed_in": "Raman", "gruneisen_parameter": 2.0, "slope_cm-1_per_GPa": 6.5, "kinetic_energy_and_motion": "F 96%; stretches Ag–F"}, {"frequency_cm-1": 150, "symmetry": "Eg", "allowed_in": "Raman", "gruneisen_parameter": -2.9, "slope_cm-1_per_GPa": -9.4, "kinetic_energy_and_motion": "F 65%, Ag 35%; stretches Ag–F"}, {"frequency_cm-1": 166, "symmetry": "Eu", "allowed_in": "infrared", "gruneisen_parameter": 1.1, "slope_cm-1_per_GPa": 3.9, "kinetic_energy_and_motion": "F 97%; bends VF₆ groups"}, {"frequency_cm-1": 174, "symmetry": "Au", "allowed_in": "infrared", "gruneisen_parameter": 2.12, "slope_cm-1_per_GPa": 7.9, "kinetic_energy_and_motion": "F 86%; stretches Ag–F"}, {"frequency_cm-1": 188, "symmetry": "Eg", "allowed_in": "Raman", "gruneisen_parameter": -3.33, "slope_cm-1_per_GPa": -13.4, "kinetic_energy_and_motion": "F 91%; stretches Ag–F"}, {"frequency_cm-1": 193, "symmetry": "Au", "allowed_in": "infrared", "gruneisen_parameter": 1.2, "slope_cm-1_per_GPa": 5.0, "kinetic_energy_and_motion": "F 99%; bends VF₆ groups"}, {"frequency_cm-1": 205, "symmetry": "Eu", "allowed_in": "infrared", "gruneisen_parameter": 2.36, "slope_cm-1_per_GPa": 10.4, "kinetic_energy_and_motion": "F 96%; stretches Ag–F"}, {"frequency_cm-1": 235, "symmetry": "Au", "allowed_in": "infrared", "gruneisen_parameter": 0.86, "slope_cm-1_per_GPa": 4.3, "kinetic_energy_and_motion": "F 85%; stretches Ag–F"}, {"frequency_cm-1": 242, "symmetry": "Ag", "allowed_in": "Raman", "gruneisen_parameter": 1.36, "slope_cm-1_per_GPa": 7.1, "kinetic_energy_and_motion": "F 99%; stretches Ag–F"}, {"frequency_cm-1": 267, "symmetry": "Eg", "allowed_in": "Raman", "gruneisen_parameter": -0.88, "slope_cm-1_per_GPa": -5.0, "kinetic_energy_and_motion": "F 92%; bends VF₆ groups"}, {"frequency_cm-1": 278, "symmetry": "Au", "allowed_in": "infrared", "gruneisen_parameter": 0.65, "slope_cm-1_per_GPa": 3.9, "kinetic_energy_and_motion": "F 75%, Ag 15%; stretches Ag–F"}, {"frequency_cm-1": 287, "symmetry": "Au", "allowed_in": "infrared", "gruneisen_parameter": 0.37, "slope_cm-1_per_GPa": 2.3, "kinetic_energy_and_motion": "F 80%; bends VF₆ groups"}, {"frequency_cm-1": 293, "symmetry": "Ag", "allowed_in": "Raman", "gruneisen_parameter": -0.25, "slope_cm-1_per_GPa": -1.5, "kinetic_energy_and_motion": "F 100%; bends VF₆ groups"}, {"frequency_cm-1": 319, "symmetry": "Eu", "allowed_in": "infrared", "gruneisen_parameter": 0.27, "slope_cm-1_per_GPa": 1.9, "kinetic_energy_and_motion": "F 72%, V 28%; bends VF₆ groups"}, {"frequency_cm-1": 322, "symmetry": "Eg", "allowed_in": "Raman", "gruneisen_parameter": 1.18, "slope_cm-1_per_GPa": 8.1, "kinetic_energy_and_motion": "F 84%, Ag 16%; stretches Ag–F"}, {"frequency_cm-1": 358, "symmetry": "Eu", "allowed_in": "infrared", "gruneisen_parameter": 1.26, "slope_cm-1_per_GPa": 9.7, "kinetic_energy_and_motion": "F 82%, Ag 18%; stretches Ag–F"}, {"frequency_cm-1": 396, "symmetry": "Ag", "allowed_in": "Raman", "gruneisen_parameter": 1.18, "slope_cm-1_per_GPa": 10.0, "kinetic_energy_and_motion": "F 84%, Ag 16%; stretches Ag–F"}, {"frequency_cm-1": 467, "symmetry": "Eg", "allowed_in": "Raman", "gruneisen_parameter": -0.88, "slope_cm-1_per_GPa": -8.8, "kinetic_energy_and_motion": "F 100%; stretches V–F antisymmetrically"}, {"frequency_cm-1": 502, "symmetry": "Ag", "allowed_in": "Raman", "gruneisen_parameter": -0.55, "slope_cm-1_per_GPa": -5.9, "kinetic_energy_and_motion": "F 100%; stretches V–F symmetrically"}, {"frequency_cm-1": 570, "symmetry": "Au", "allowed_in": "infrared", "gruneisen_parameter": -0.38, "slope_cm-1_per_GPa": -4.7, "kinetic_energy_and_motion": "F 56%, V 44%; stretches V–F antisymmetrically"}, {"frequency_cm-1": 579, "symmetry": "Eu", "allowed_in": "infrared", "gruneisen_parameter": -0.24, "slope_cm-1_per_GPa": -3.0, "kinetic_energy_and_motion": "F 54%, V 45%; stretches V–F antisymmetrically"}], "bulk_modulus_GPa": 47, "percent_change_of_axes_for_1_percent_of_volume": {"a": 0.28, "c": 0.44}}, "structure": {"cell": {"a": 10.059, "c": 9.726}, "sites": [["Ag", "18f", 0.0363, 0.2471, 0.6485], ["V", "3a", 0, 0, 0], ["F", "18f", 0.0169, 0.2276, 0.3947], ["F", "18f", 0.0501, 0.1683, 0.8949]], "relaxed_in": "r²SCAN", "starting_structure": "a calculated one from the Alexandria database"}, "ground_state": {"method": "r²SCAN", "program": "dft", "energy_above_hull_meV_per_atom": 17, "magnetic_order": "antiferromagnetic"}, "notes_on_the_results": {"notes": ["Its harmonic spectrum, by frozen waves, has a mode of 216i cm⁻¹ at q = (0, 1/2, 1), so the crystal may distort at 0 K, and all of this is for the undistorted structure.", "The remaining notes are on the crystal's structure and ground state.", "Without a U, the gap in r²SCAN of a compound with moments on an open d shell can be several times too narrow."]}, "run_times": {"this_property": ["r²SCAN relaxation in a fixed cell, 5 runs (38 atoms, 80 k-points, spin-polarised): from 25 s (1 step) to 78 s (6 steps) on 16 vCPUs (AMD EPYC), summing to 3.8 min.", "r²SCAN finite-difference Γ-point phonons with their ground state, 3 runs (38 atoms, 80 k-points, spin-polarised): 49 to 52 min each on 16 vCPUs (Intel Xeon), summing to 2.5 h.", "Together these used 41 vCPU-hours."]}}